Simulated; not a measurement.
{"formula": "La4SnAs2Te", "space_group": "P2/m", "property": "orbital make-up of the electronic states", "method": {"name": "r²SCAN+rVV10, with Löwdin's projections of the states", "program": "our DFT code", "known_error": "In our tests on 61 crystals, our DFT code and VASP agreed within 0.05 eV on a centre and 1 point on a share nine times in ten, but another choice of orbitals often changes a share by 10 to 60% of itself, and typically moves a centre by 0.1 eV, or by 0.3 for an early metal's d and 0.7 for a metal's p."}, "notes": ["Our DFT code projects the states on free atoms' orbitals, made orthogonal by Löwdin's method, and our own script averages over energy, so counts and shares are approximate.", "A shell's centre is the mean energy of the middle 80% of its filled states, over all its element's atoms, and its marks are the means around their 10% and 90% points. Its count includes its share of the bonds, so a formally empty shell has one too.", "Energies are from the Fermi level, and states are counted down to −12 eV, or −17 for La 5d, Sn 5s, Sn 5p, As 4s, As 4p, Te 5s and Te 5p. A shell may have gaps between its marks, so its centre is a mean and needn't be a level. Weight in a distant band can pull a mark far out, and the centre too.", "Densities of states are of both spins, and are converged to about 5%, except beside narrow peaks and in dips. Those at the Fermi level are averaged over about 0.1 eV, so beside a steep edge they take in its tail.", "The rest of the states lies in shells that aren't named, such as most elements' outer s, or in no orbital, as between the atoms. Most metals' empty p shells aren't projected on, so their neighbours' counts and shares take in part of that weight.", "The d shell of La is wide enough to take in part of the neighbours' states, so its weight in the filled states and at the Fermi level can be too high.", "The f shell of La is empty in the free atom, so its count is mixed in from other states, and its weight in the filled states and at the Fermi level depends much on the projection.", "These states are calculated without spin–orbit coupling, which would split Sn 5p and Te 5p."], "structure": {"cell": {"a": 7.768, "b": 4.426, "c": 7.839, "beta": 108.79}, "sites": [["La", "2m", 0.2381, 0, 0.7297], ["La", "2n", 0.2544, 0.5, 0.2672], ["Sn", "1a", 0, 0, 0], ["As", "1f", 0, 0.5, 0.5], ["As", "1g", 0.5, 0, 0.5], ["Te", "1e", 0.5, 0.5, 0]], "relaxed_in": "r²SCAN+rVV10", "starting_structure": "a calculated one from the Alexandria database"}, "values": {"filled_shells": {"La 5d": {"electrons_per_atom": 2.0, "centre_eV": null, "lower_mark_eV": null, "upper_mark_eV": -0.5}, "La 4f": {"electrons_per_atom": 0.1, "centre_eV": -1.6, "lower_mark_eV": -4.6, "upper_mark_eV": -0.4}, "Sn 5s": {"electrons_per_atom": 1.4, "centre_eV": -6.47, "lower_mark_eV": -6.6, "upper_mark_eV": -5.6}, "Sn 5p": {"electrons_per_atom": 3.0, "centre_eV": -0.88, "lower_mark_eV": -2.4, "upper_mark_eV": -0.4}, "As 4s": {"electrons_per_atom": 1.5, "centre_eV": -10.12, "lower_mark_eV": -10.2, "upper_mark_eV": -10.0}, "As 4p": {"electrons_per_atom": 3.8, "centre_eV": -2.15, "lower_mark_eV": -2.9, "upper_mark_eV": -1.6}, "Te 5s": {"electrons_per_atom": 1.6, "centre_eV": -11.51, "lower_mark_eV": -11.6, "upper_mark_eV": -11.2}, "Te 5p": {"electrons_per_atom": 4.4, "centre_eV": -3.24, "lower_mark_eV": -3.8, "upper_mark_eV": -2.1}}, "states_at_the_fermi_level_per_eV_per_atom": 0.23, "mean_states_per_eV_per_atom_in_ranges_from_the_fermi_level": {"−1.5 to 0 eV": 0.5, "−0.3 to 0 eV": 0.25, "0 to 0.3 eV": 0.19, "0 to 1.5 eV": 0.47}, "shares_at_the_fermi_level_percent": {"La 5d": 54, "Sn 5p": 28, "La 4f": 8, "As 4p": 7, "Te 5p": 1, "the rest": 3}, "states_at_the_fermi_level_per_eV_per_atom_of_its_element": {"La 5d": 0.24, "La 4f": 0.036, "Sn 5s": 0.001, "Sn 5p": 0.51, "As 4s": 0.001, "As 4p": 0.059, "Te 5s": 0.0, "Te 5p": 0.022}}, "ground_state": {"method": "r²SCAN+rVV10", "program": "our DFT code", "energy_above_hull_meV_per_atom": 38, "magnetic_order": "none"}, "notes_on_the_results": {"notes": ["Part of La 5d lies far down, among the s bands, which pull its lower mark down to −7.4 eV, and can pull its centre too, which comes out at −2.26 eV, so neither is given as a value.", "Within 1.5 eV of the Fermi level the density of states, per eV and atom and averaged over about 0.1 eV, is highest (1.03) at the upper end of that range. Within 1.5 eV of the Fermi level it is lowest (0.032) at −1.45 eV."]}, "run_times": {"this_property": ["Our DFT code, r²SCAN+rVV10 single point with density of states (8 atoms, 200 k-points, 1,215-point k-mesh for the density of states): 36 s on 16 vCPUs (AMD EPYC)."]}}